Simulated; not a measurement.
{"formula": "Ni2(OH)3Cl", "space_group": "R-3m", "property": "effective masses", "method": {"name": "r²SCAN+U without spin–orbit coupling or phonons, as the bare bands' conductivity masses, averaged over each edge's carriers at 300 K", "program": "The DFT code and BoltzTraP2 26.3.1"}, "notes": ["A carrier's mass is the harmonic mean over directions.", "The distance to the next band is the least at one k-point, among the states within 0.1 eV of the edge.", "A density-of-states mass is that of one band with both spins which would hold as many carriers.", "The moments are held in their order, which a real crystal may have lost at 300 K. Another order, even of nearly the same energy, can halve or double a heavy mass.", "These masses can depend strongly on the U, and with the same U two codes differed by a quarter in one of our tests. Real carriers in such a crystal may hop as small polarons, which are left out.", "Coordinates of k are in the reciprocal axes of the conventional cell.", "The remaining notes are on the crystal's structure and ground state.", "In our tests on oxides of divalent Mn or Ni, the gap in r²SCAN with a U was mostly too narrow, by up to 1.8 eV.", "r²SCAN+U can choose the wrong magnetic order, or give one to a crystal that really has none."], "caution": "Some of these results are doubtful; see the notes after them.", "values": {"electron_mass_mₑ": 4.8, "electron_masses_by_direction_mₑ": {"in the ab plane": 4.6, "along c": 5.2}, "electron_density_of_states_mass_mₑ": 6.7, "effective_density_of_conduction_states_at_300_K_per_cm3": 4.4e+20, "conduction_bottom_at": "zone-boundary point k = (0, 0.5, 1)", "distance_to_the_next_conduction_band_of_its_spin_eV": 0.0, "distance_to_the_conduction_bottom_of_the_other_spin_eV": 0.72, "hole_mass_mₑ": 2.9, "hole_masses_by_direction_mₑ": {"in the ab plane": 2.4, "along c": 5.2}, "hole_density_of_states_mass_mₑ": 1.7, "effective_density_of_valence_states_at_300_K_per_cm3": 5.8e+19, "valence_top_at": "Γ", "distance_to_the_next_valence_band_of_its_spin_eV": 0.06, "distance_to_the_valence_top_of_the_other_spin_eV": 1.08}, "structure": {"cell": {"a": 6.728, "c": 14.433}, "sites": [["Ni", "3a", 0, 0, 0], ["Ni", "9d", 0.5, 0, 0.5], ["O", "18h", 0.1312, 0.8688, 0.0972], ["H", "18h", 0.1274, 0.8726, 0.5978], ["Cl", "6c", 0, 0, 0.2787]], "relaxed_in": "r²SCAN+U (U = 2.4 eV on Ni)", "starting_structure": "a guess, made by putting other elements into another crystal's structure, and relaxing or resizing it with learned potentials"}, "ground_state": {"method": "r²SCAN+U", "program": "dft", "energy_above_hull_meV_per_atom": 0, "magnetic_order": "ferromagnetic", "kind_of_order_is_decided_in_this_method": false}, "notes_on_the_results": {"notes": ["The remaining notes are on the crystal's structure and ground state.", "The magnetic order is undecided, since the lowest states are too close to rank with confidence.", "The gap depends on the order: in r²SCAN+U and on the same k-points, another state, with opposed spins and no net moment, has a gap that is 0.19 eV wider."], "on_the_method": {"known_error": "We have no test on magnets or on bands as narrow as its electrons', whose masses depend strongly on the functional and the U, and whose real carriers often hop as small polarons."}}, "run_times": {"this_property": ["r²SCAN+U single point with band energies, 5 runs (18 atoms, 6×6×6 k-mesh, spin-polarised): from 14 s (bands at 44 k-points) to 49 s (bands at 320 k-points) on 16 vCPUs (Intel Xeon), summing to 2.8 min.", "BoltzTraP2, band interpolation and Boltzmann transport (18 atoms, 6 bands, 417 irreducible k-points): 6 s on 4 vCPUs (Intel Xeon).", "Together these used 45 vCPU-minutes."]}}